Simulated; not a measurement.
{"formula": "Zr2TiC3", "space_group": "P-3m1", "property": "plasma frequency and Fermi velocity", "method": {"name": "r²SCAN", "program": "The DFT code and BoltzTraP2 26.3.1", "known_error": "In our tests on 28 metals, its plasma frequencies missed the measured ones by 13% in the median and were mostly too high, most of all in the magnets Fe and FeSn, at 1.7 and 2.6 times the measured."}, "notes": ["BoltzTraP2 interpolated the bands from 303 irreducible k-points. The sums over the Fermi surface are at 300 K, without spin–orbit coupling. The plasma frequency is Drude's, unscreened. All electrons are taken to have one mean free path λ, which isn't calculated. Correlations that make electrons heavier are left out."], "values": {"plasma_frequency_eV": 3.41, "rms_fermi_velocity_1e5_m_per_s": 6.3, "resistivity_times_mean_free_path_1e-16_ohm_m2": 28.5, "lowest_plasma_frequency_eV": 3.37, "highest_plasma_frequency_eV": 3.47, "resistivity_times_mean_free_path_along_best_axis_1e-16_ohm_m2": 26.7, "resistivity_times_mean_free_path_along_worst_axis_1e-16_ohm_m2": 29.5}, "structure": {"cell": {"a": 3.253, "c": 7.93}, "sites": [["Zr", "2d", "1/3", "2/3", 0.3263], ["Ti", "1a", 0, 0, 0], ["C", "1b", 0, 0, 0.5], ["C", "2d", "1/3", "2/3", 0.8467]], "relaxed_in": "r²SCAN", "starting_structure": "a calculated one from the Open Quantum Materials Database"}, "ground_state": {"method": "r²SCAN", "program": "dft", "energy_above_hull_meV_per_atom": 56, "magnetic_order": "none"}, "notes_on_the_results": {"notes": ["The plasma frequency is 3.37 eV in the ab plane and 3.47 along c, with a root mean square of 3.41. On their own k-mesh, these sums have 0.14 states per eV and atom at the Fermi level.", "The resistivity times λ is 29.5 × 10⁻¹⁶ Ω m² in the ab plane and 26.7 along c, with a harmonic mean of 28.5."]}, "run_times": {"this_property": ["r²SCAN single point with band energies, 3 runs (6 atoms, 576 k-points): from 10 s (bands at 119 k-points) to 15 s (bands at 320 k-points) on 4 vCPUs (AMD EPYC), summing to 38 s.", "BoltzTraP2, band interpolation and Boltzmann transport, 2 runs (6 atoms, 4 bands): 10 s (119 irreducible k-points) and 11 s (303 irreducible k-points) on 4 vCPUs (AMD EPYC).", "Together these used 3.9 vCPU-minutes."]}}